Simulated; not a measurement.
{"molecule": "Ir(acac)(CO)", "what": "How (acetylacetonato)(carbonyl)iridium ionises, takes up an electron and breaks into ions, in the gas", "formula": "C6H7IrO3", "ligands": {"acac": "acetylacetonato", "CO": "carbonyl"}, "about": "Each species is calculated as one molecule in vacuum, in its lowest form found. Molecules are chosen to fill series, and some have never been made.", "series": ["The ions of M(acac)(CO), in the gas", "The ions of Ir(CO)X, in the gas", "The ions of Ir(acac)L (L neutral), in the gas", "The ions of Ir(acac)(CO)ₙ, in the gas", "Ions by the loss of acac from M(acac)(CO), in the gas", "Ions by the loss of X from Ir(CO)X, in the gas", "Ions by the loss of acac from Ir(acac)L (L neutral), in the gas", "Ions by the loss of acac from Ir(acac)(CO)ₙ, in the gas", "Ions by the loss of CO from M(acac)(CO), in the gas", "Ions by the loss of CO from Ir(CO)X, in the gas", "Ions by the loss of L from Ir(acac)L (L neutral), in the gas"], "method": {"program": "PySCF 2.15.1, with density fitting. Our own code converges most of its orbitals, by direct minimisation, moves the atoms, and does some of its sums in a faster order.", "structures": "Relaxed in ωB97X-D3(BJ) and def2-TZVP (def2-SVP on C and H past 12 atoms), with core potentials beyond Kr, and with diffuse s and p functions for an anion. Differences of its forces gave the harmonic vibrations. Hirshfeld's charges and spins rest on spherical, spin-restricted Hartree–Fock atoms in their ground configurations, with fractional fillings.", "search": "A neutral's shapes, conformers and spins were searched with the learned potential OrbMol-v2, and then with DFT. Each ion was relaxed in its likely spins, first in def2-SVP, from the neutral's structure, from forms that the potential proposed and, with up to 8 atoms, from stretched and bent ones. It's the lowest form that any start reached, even if its bonds changed. Other isomers weren't searched for, and may lie lower.", "energies": "Differences of single points on those structures, with all electrons and scalar relativity (X2C), in x2c-TZVPPall with diffuse s, p and d functions (on H, x2c-TZVPall with a diffuse s). Each electronic state is the lowest found in ωB97X-D3(BJ), and the other methods start from it. Open shells are unrestricted, and so is a singlet where that was found to lower it. The main method is ωB97M-V, whose VV10 term is added after convergence, and B2GP-PLYP is a double hybrid. Each species has the spin that is lowest in ωB97M-V, unless all three other functionals put another lower. PBE0, and r²SCAN more so, tend to spread a hole or an extra electron too widely, which makes such ions too stable. An anion counts only if it holds its electron, in ωB97M-V and at its own structure, since the energy of one that doesn't depends on the basis.", "shared_terms": "Every method's value includes the same spin–orbit shift, from two-component X2C with Boettger's screening, in a split-valence basis, with 30% exact and 70% non-collinear Slater exchange, whose spin part is scaled where a transition metal's spin would otherwise change. In tests that scaling itself lowered a state by up to 0.14 eV (2% of an ionisation energy), and which states had it isn't recorded. The shift can also miss much of a degenerate level's lowering, which matters most in small radicals of heavy metals. Adiabatic values and thresholds are for 0 K, with the same unscaled zero-point energies. Vertical ones have none. An affinity is positive where the anion lies below the neutral.", "neutrals_whose_search_was_refined_in_PBE0-D3(BJ)_in_dft": ["Ir(acac)(CO)", "acac", "Ir(acac)", "CO"]}, "checks_against_measurements": ["On 24 measured vertical ionisation energies of transition metals' compounds (d⁰ and d¹⁰ halides and oxides, metallocenes and two carbonyls), ωB97M-V is off by a mean of 0.22 eV (2.3%), which passes the limit of 5% that was set beforehand, as do its trends. It had no case like this one, so this counts as unchecked.", "On 23 measured adiabatic ionisation energies of transition metals' compounds (small oxides, carbonyls, Cp compounds and three monofluorides), ωB97M-V is off by a mean of 0.22 eV (2.9%), which passes the limit of 5% that was set beforehand, as do its trends. It had no case like this one, so this counts as unchecked.", "On 36 measured adiabatic electron affinities of transition metals' compounds (mostly oxides and carbonyls, with only two halides), ωB97M-V is off by a mean of 0.20 eV (9.8%), which passes the limit of 12% that was set beforehand, as do its trends. It had no case like this one, so this counts as unchecked.", "On 14 measured vertical detachment energies (two thirds of them of metal halides' closed-shell anions), ωB97M-V is off by a mean of 0.13 eV (2.7%), but that is too few to judge. It gave no value for 1 more. Its mean signed error is -2.0%, and its largest is 0.22 eV. Its differences between related molecules are 17% off, and 5 of the 5 that are clearly not zero have the right sign. The other methods' mean errors are PBE0-D3(BJ) 11.1% on 14, r²SCAN-D4 15.0% on 14, B2GP-PLYP-D3(BJ) 5.4% on 14, CCSD(T) 1.2% on 14.", "On 16 measured thresholds of dissociative ionisation (of halomethanes, three hydrides and three carbonyls), ωB97M-V is off by a mean of 0.25 eV (2.1%), which passes the limit of 3% that was set beforehand, as do its trends. It had no case like this one, so this counts as unchecked.", "Vertical affinities and the other thresholds have no check of their own."], "check_of_the_search": "120 of these molecules, of up to 25 atoms, were drawn at random and calculated again from other starts, with twice the search. Of 63 main-group ones, 59 kept their ionisation energies and adiabatic affinity within 0.05 eV (about 0.5% of an ionisation energy), and in 1 a value changed by over 0.2 eV or only one search found the ion. Of 57 with a transition metal, 54 kept their ionisation energies and adiabatic affinity within 0.05 eV (about 0.5% of an ionisation energy), and in none a value changed by over 0.2 eV or only one search found the ion.", "check_in_a_second_code": "Psi4 1.11 repeated ωB97M-V's single points for 56 small molecules drawn at random, from its own first guess and with no search for the electronic state. Of 99 adiabatic ionisation energies and affinities, 88 agree within 0.02 eV (about 0.2% of an ionisation energy, or 1% of an affinity), and 9 differ by over 0.1 eV. In 8 of those Psi4's total energies are the higher, as they would be if it stopped in a higher state. The median difference is 0.3 meV. ", "doubts": ["Some of these results are doubtful; see the notes after them."], "ionisation": {"vertical_ionisation_energy": {"eV": {"ωB97M-V": 7.51, "PBE0-D3(BJ)": 7.52, "r²SCAN-D4": 7.55, "B2GP-PLYP-D3(BJ)": 7.75}, "agreement": "They agree on its sign, and span 0.24 eV (3% of ωB97M-V's).", "of_which_eV": {"spin–orbit": -0.2}}, "adiabatic_ionisation_energy": {"eV": {"ωB97M-V": 7.34, "PBE0-D3(BJ)": 7.41, "r²SCAN-D4": 7.49, "B2GP-PLYP-D3(BJ)": 7.64}, "agreement": "They agree on its sign, and span 0.30 eV (4% of ωB97M-V's).", "of_which_eV": {"zero-point": 0.0, "spin–orbit": -0.2}}, "the_ion's_relaxation_from_the_neutral's_structure_in_ωB97M-V_eV": -0.16, "the_orbital_that_is_emptied_in_ωB97M-V": {"percent_on": {"Ir 5d": 76, "Ir 6s": 21}, "rms_radius_Å": 1.3, "without_that_electron_it_is_a": "doublet"}}, "attachment": {"vertical_electron_affinity": {"eV": {"ωB97M-V": 0.97, "PBE0-D3(BJ)": 1.15, "r²SCAN-D4": 1.31, "B2GP-PLYP-D3(BJ)": 1.32}, "agreement": "They agree on its sign, and span 0.35 eV (36% of ωB97M-V's).", "of_which_eV": {"spin–orbit": -0.06}}, "adiabatic_electron_affinity": {"eV": {"ωB97M-V": 1.57, "PBE0-D3(BJ)": 1.58, "r²SCAN-D4": 1.68, "B2GP-PLYP-D3(BJ)": 1.75}, "agreement": "They agree on its sign, and span 0.18 eV (11% of ωB97M-V's).", "of_which_eV": {"zero-point": 0.07, "spin–orbit": -0.01}}, "anion's_vertical_detachment_energy": {"eV": {"ωB97M-V": 2.17, "PBE0-D3(BJ)": 2.21, "r²SCAN-D4": 2.26, "B2GP-PLYP-D3(BJ)": 2.52}, "agreement": "They agree on its sign, and span 0.35 eV (16% of ωB97M-V's).", "of_which_eV": {"spin–orbit": -0.2}}, "the_ion's_relaxation_from_the_neutral's_structure_in_ωB97M-V_eV": -0.47, "the_extra_electron's_orbital_in_the_relaxed_anion_in_ωB97M-V": {"percent_on": {"Ir 5d": 60, "Ir 6s": 34}, "rms_radius_Å": 1.5, "without_that_electron_it_is_a": "triplet"}}, "breaking": {"a_threshold_is": "The least energy that an electron has to bring, for two parts at rest in their lowest forms. An ion can appear later than that, since no barrier or rate of breaking is calculated, and attachment happens only at the molecule's resonances, which aren't calculated either. A negative threshold means that the step gives out energy. To break a bond into neutrals or an ion pair, an electron usually has to excite the molecule first, which can take several eV more than the energy given. Only the breaks that are listed were calculated, and another, such as one within a ligand or the loss of H2 or HX, may need less.", "breaks": [{"parts": [{"species": "Ir(CO)", "name": "carbonyliridium", "spins": {"Ir(CO)": "doublet", "Ir(CO)⁺": "triplet", "Ir(CO)⁻": "singlet"}, "in_ωB97M-V_eV": {"adiabatic ionisation energy": 8.41, "adiabatic electron affinity": 0.89}}, {"species": "acac", "name": "the neutral radical of the acetylacetonato ligand", "spins": {"acac": "doublet", "acac⁺": "singlet", "acac⁻": "singlet"}, "in_ωB97M-V_eV": {"adiabatic ionisation energy, to acac⁺ (rearranged)": 8.28, "adiabatic electron affinity": 2.71}, "notes": ["acac⁺ has 1 new O–C contact at a bonding distance (1.54 Å).", "In the search's def2-SVP, the lowest form with the neutral's bonds is a triplet 1.3 eV higher, which may not be a minimum."]}], "thresholds": [{"bond dissociation energy at 0 K": "Ir(acac)(CO) → Ir(CO) + acac", "eV": {"ωB97M-V": 3.51, "PBE0-D3(BJ)": 3.58, "r²SCAN-D4": 3.73, "B2GP-PLYP-D3(BJ)": 3.7}, "agreement": "They agree on its sign, and span 0.22 eV (6% of ωB97M-V's).", "of_which_eV": {"zero-point": -0.14, "spin–orbit": -0.18}}, {"dissociative ionisation": "e⁻ + Ir(acac)(CO) → Ir(CO)⁺ + acac + 2 e⁻", "eV": {"ωB97M-V": 11.92, "PBE0-D3(BJ)": 12.15, "r²SCAN-D4": 12.46, "B2GP-PLYP-D3(BJ)": 12.46}, "agreement": "They agree on its sign, and span 0.54 eV (5% of ωB97M-V's).", "of_which_eV": {"zero-point": -0.15, "spin–orbit": -0.21}, "dissociation_energy_of_Ir(acac)(CO)⁺_into_these_in_ωB97M-V_eV": 4.59}, {"dissociative ionisation": "e⁻ + Ir(acac)(CO) → Ir(CO) + acac⁺ (rearranged) + 2 e⁻", "eV": {"ωB97M-V": 11.79, "PBE0-D3(BJ)": 11.95, "r²SCAN-D4": 12.15, "B2GP-PLYP-D3(BJ)": 12.02}, "agreement": "They agree on its sign, and span 0.36 eV (3% of ωB97M-V's).", "of_which_eV": {"zero-point": -0.12, "spin–orbit": -0.18}, "dissociation_energy_of_Ir(acac)(CO)⁺_into_these_in_ωB97M-V_eV": 4.46}, {"dissociative attachment": "e⁻ + Ir(acac)(CO) → Ir(CO)⁻ + acac", "eV": {"ωB97M-V": 2.62, "PBE0-D3(BJ)": 2.39, "r²SCAN-D4": 2.45, "B2GP-PLYP-D3(BJ)": 2.22}, "agreement": "They agree on its sign, and span 0.40 eV (15% of ωB97M-V's).", "of_which_eV": {"zero-point": -0.15, "spin–orbit": 0.17}, "dissociation_energy_of_Ir(acac)(CO)⁻_into_these_in_ωB97M-V_eV": 4.19}, {"dissociative attachment": "e⁻ + Ir(acac)(CO) → Ir(CO) + acac⁻", "eV": {"ωB97M-V": 0.8, "PBE0-D3(BJ)": 0.89, "r²SCAN-D4": 1.02, "B2GP-PLYP-D3(BJ)": 0.89}, "agreement": "They agree on its sign, and span 0.22 eV (27% of ωB97M-V's).", "of_which_eV": {"zero-point": -0.13, "spin–orbit": -0.18}, "dissociation_energy_of_Ir(acac)(CO)⁻_into_these_in_ωB97M-V_eV": 2.37}, {"ion pair": "e⁻ + Ir(acac)(CO) → Ir(CO)⁺ + acac⁻ + e⁻", "eV": {"ωB97M-V": 9.21, "PBE0-D3(BJ)": 9.46, "r²SCAN-D4": 9.75, "B2GP-PLYP-D3(BJ)": 9.65}, "agreement": "They agree on its sign, and span 0.54 eV (6% of ωB97M-V's).", "of_which_eV": {"zero-point": -0.14, "spin–orbit": -0.21}}]}, {"parts": [{"species": "Ir(acac)", "name": "(acetylacetonato)iridium", "spins": {"Ir(acac)": "singlet", "Ir(acac)⁺": "doublet", "Ir(acac)⁻": "quartet"}, "in_ωB97M-V_eV": {"adiabatic ionisation energy": 6.74, "adiabatic electron affinity": 0.72}}, {"species": "CO", "name": "carbon monoxide", "spins": {"CO": "singlet", "CO⁺": "doublet"}, "in_ωB97M-V_eV": {"adiabatic ionisation energy": 14.21}, "notes": ["No form of CO⁻ was found that holds its electron and lies less than 1 eV above CO, in ωB97X-D3(BJ) and without zero-point energy."]}], "thresholds": [{"bond dissociation energy at 0 K": "Ir(acac)(CO) → Ir(acac) + CO", "eV": {"ωB97M-V": 2.9, "PBE0-D3(BJ)": 3.26, "r²SCAN-D4": 3.43, "B2GP-PLYP-D3(BJ)": 3.26}, "agreement": "They agree on its sign, and span 0.53 eV (18% of ωB97M-V's).", "of_which_eV": {"zero-point": -0.1, "spin–orbit": -0.09}}, {"dissociative ionisation": "e⁻ + Ir(acac)(CO) → Ir(acac)⁺ + CO + 2 e⁻", "eV": {"ωB97M-V": 9.64, "PBE0-D3(BJ)": 10.04, "r²SCAN-D4": 10.29, "B2GP-PLYP-D3(BJ)": 10.2}, "agreement": "They agree on its sign, and span 0.65 eV (7% of ωB97M-V's).", "of_which_eV": {"zero-point": -0.11, "spin–orbit": -0.28}, "dissociation_energy_of_Ir(acac)(CO)⁺_into_these_in_ωB97M-V_eV": 2.3}, {"dissociative ionisation": "e⁻ + Ir(acac)(CO) → Ir(acac) + CO⁺ + 2 e⁻", "eV": {"ωB97M-V": 17.11, "PBE0-D3(BJ)": 17.23, "r²SCAN-D4": 17.27, "B2GP-PLYP-D3(BJ)": 17.28}, "agreement": "They agree on its sign, and span 0.17 eV (1% of ωB97M-V's).", "of_which_eV": {"zero-point": -0.1, "spin–orbit": -0.09}, "dissociation_energy_of_Ir(acac)(CO)⁺_into_these_in_ωB97M-V_eV": 9.78}, {"dissociative attachment": "e⁻ + Ir(acac)(CO) → Ir(acac)⁻ + CO", "eV": {"ωB97M-V": 2.18, "PBE0-D3(BJ)": 2.59, "r²SCAN-D4": 2.7, "B2GP-PLYP-D3(BJ)": 2.62}, "agreement": "They agree on its sign, and span 0.52 eV (24% of ωB97M-V's).", "of_which_eV": {"zero-point": -0.2, "spin–orbit": -0.16}, "dissociation_energy_of_Ir(acac)(CO)⁻_into_these_in_ωB97M-V_eV": 3.74}, {"ion pair": "e⁻ + Ir(acac)(CO) → Ir(acac)⁻ + CO⁺ + e⁻", "eV": {"ωB97M-V": 16.39, "PBE0-D3(BJ)": 16.57, "r²SCAN-D4": 16.53, "B2GP-PLYP-D3(BJ)": 16.65}, "agreement": "They agree on its sign, and span 0.26 eV (2% of ωB97M-V's).", "of_which_eV": {"zero-point": -0.19, "spin–orbit": -0.16}}]}], "notes": ["In ωB97M-V the lowest dissociative ionisation here is e⁻ + Ir(acac)(CO) → Ir(acac)⁺ + CO + 2 e⁻, at 9.64 eV. It's the lowest in the other methods too.", "In ωB97M-V the lowest dissociative attachment here is e⁻ + Ir(acac)(CO) → Ir(CO) + acac⁻, at 0.80 eV. It's the lowest in the other methods too."]}, "structures": [{"species": "Ir(acac)(CO)", "spin": "singlet", "in_ωB97X-D3(BJ)": {"parts": [{"part": "Ir", "count": 1, "Hirshfeld_charge_e": 0.11}, {"part": "acac", "count": 1, "distances_Å": {"Ir–O": [1.952, 2.015]}, "Hirshfeld_charge_e": -0.04}, {"part": "CO", "count": 1, "distances_Å": {"Ir–C": 1.833}, "Hirshfeld_charge_e": -0.06}], "angles_degrees": {"C–Ir–O": [90, 175], "O–Ir–O": [94]}, "zero_point_energy_eV": 3.349, "atoms_Å": "Ir 0.000 0.000 0.000; C -1.044 -3.302 -2.400; C -0.188 -2.207 -1.816; O -0.817 -1.497 -0.950; C 1.141 -2.061 -2.235; C 2.056 -1.095 -1.779; C 3.458 -1.061 -2.327; O 1.789 -0.207 -0.904; H -1.944 -2.857 -2.851; H -0.506 -3.887 -3.155; H -1.377 -3.969 -1.590; H 1.496 -2.766 -2.987; H 3.636 -1.847 -3.071; H 4.171 -1.174 -1.495; H 3.640 -0.076 -2.783; C -1.571 0.302 0.895; O -2.558 0.494 1.457"}}, {"species": "Ir(acac)(CO)⁺", "spin": "doublet", "⟨S²⟩_in_ωB97M-V": 0.75, "spins_relaxed": ["doublet", "quartet"], "starts_relaxed": {"by the learned potential": 28, "by DFT": 3}, "in_ωB97X-D3(BJ)": {"parts": [{"part": "Ir", "count": 1, "Hirshfeld_charge_e": 0.58, "Hirshfeld_spin": 0.98}, {"part": "acac", "count": 1, "distances_Å": {"Ir–O": [1.943, 1.969]}, "Hirshfeld_charge_e": 0.25, "Hirshfeld_spin": 0.01}, {"part": "CO", "count": 1, "distances_Å": {"Ir–C": 1.927}, "Hirshfeld_charge_e": 0.18, "Hirshfeld_spin": 0.0}], "angles_degrees": {"C–Ir–O": [88, 177], "O–Ir–O": [95]}, "zero_point_energy_eV": 3.346, "atoms_Å": "Ir 0.000 0.000 0.000; C -1.083 -3.311 -2.343; C -0.208 -2.226 -1.791; O -0.841 -1.495 -0.913; C 1.111 -2.079 -2.213; C 2.029 -1.108 -1.772; C 3.422 -1.053 -2.309; O 1.741 -0.211 -0.895; H -1.975 -2.859 -2.805; H -0.553 -3.919 -3.086; H -1.427 -3.954 -1.518; H 1.464 -2.790 -2.958; H 3.618 -1.854 -3.031; H 4.134 -1.123 -1.472; H 3.581 -0.074 -2.790; C -1.661 0.297 0.932; O -2.646 0.445 1.460"}}, {"species": "Ir(acac)(CO)⁻", "spin": "doublet", "⟨S²⟩_in_ωB97M-V": 0.76, "spins_relaxed": ["doublet", "quartet"], "starts_relaxed": {"by the learned potential": 24, "by DFT": 3}, "in_ωB97X-D3(BJ)": {"parts": [{"part": "Ir", "count": 1, "Hirshfeld_charge_e": -0.17, "Hirshfeld_spin": 0.94}, {"part": "acac", "count": 1, "distances_Å": {"Ir–O": [2.122, 2.344]}, "Hirshfeld_charge_e": -0.49, "Hirshfeld_spin": 0.07}, {"part": "CO", "count": 1, "distances_Å": {"Ir–C": 1.779}, "Hirshfeld_charge_e": -0.34, "Hirshfeld_spin": -0.01}], "angles_degrees": {"C–Ir–O": [106, 171], "O–Ir–O": [82]}, "zero_point_energy_eV": 3.279, "atoms_Å": "Ir 0.000 0.000 0.000; C -0.744 -3.636 -2.787; C -0.035 -2.475 -2.095; O -0.717 -1.837 -1.267; C 1.323 -2.226 -2.450; C 2.133 -1.210 -1.920; C 3.565 -1.091 -2.419; O 1.811 -0.348 -1.049; H -1.641 -3.251 -3.298; H -0.105 -4.159 -3.515; H -1.084 -4.351 -2.021; H 1.772 -2.882 -3.198; H 3.818 -1.848 -3.174; H 4.251 -1.187 -1.562; H 3.713 -0.086 -2.846; C -1.389 0.494 0.996; O -2.318 0.808 1.648"}}], "notes_on_the_results": {"doubts": ["ωB97M-V lies 0.41 eV outside the other functionals' range for e⁻ + Ir(acac)(CO) → Ir(acac)⁻ + CO (and over 0.3 eV for 2 more thresholds), so the main value is unsure. In smaller compounds of transition metals where it did so, CCSD(T) usually lay towards the others.", "The doublet of Ir(acac)⁻ lies too close to its quartet to be sure of its spin.", "In r²SCAN-D4, Ir(acac)(CO) at the anion's structure slid away from the electronic state that it started in."]}, "run_times": ["ωB97X-D3(BJ) relaxations of a neutral species, with its vibrations, and its single points in four functionals and with spin–orbit coupling, and its ions at that structure, its Hartree–Fock orbitals and its dipole in small fields, in PySCF (17 atoms): 1,175 s on 16 vCPUs (Intel Xeon).", "search over the ions' shapes, conformers and spins, with the learned potential OrbMol-v2, 4 runs (3 to 17 atoms): 16 to 151 s each on 4 vCPUs (AMD EPYC).", "ωB97X-D3(BJ) relaxations of a cation, with its vibrations, and its single points in four functionals and with spin–orbit coupling, in PySCF (17 atoms): 1,541 s on 16 vCPUs (AMD EPYC).", "ωB97X-D3(BJ) relaxations of an anion, with its vibrations, and its single points in four functionals and with spin–orbit coupling, in PySCF (17 atoms): 1,607 s on 16 vCPUs (AMD EPYC).", "search over shapes, conformers and spins, with the learned potential OrbMol-v2 (3 atoms): 11 s on 4 vCPUs (Intel Xeon).", "ωB97X-D3(BJ) relaxations of a neutral species, with its vibrations, and its single points in four functionals and with spin–orbit coupling, and its ions at that structure, its Hartree–Fock orbitals and its dipole in small fields, in PySCF, 2 runs (2 to 3 atoms): 21 to 468 s each on 4 vCPUs (AMD EPYC).", "ωB97X-D3(BJ) relaxations of a cation, with its vibrations, and its single points in four functionals and with spin–orbit coupling, in PySCF, 2 runs (2 to 3 atoms): 26 to 334 s each on 4 vCPUs (AMD EPYC).", "ωB97X-D3(BJ) relaxations of an anion, with its vibrations, and its single points in four functionals and with spin–orbit coupling, in PySCF (3 atoms): 484 s on 4 vCPUs (AMD EPYC).", "ωB97X-D3(BJ) relaxations of a neutral species, with its vibrations, and its single points in four functionals and with spin–orbit coupling, and its ions at that structure, its Hartree–Fock orbitals and its dipole in small fields, in PySCF, 2 runs (14 to 15 atoms): 653 to 1,564 s each on 8 vCPUs (AMD EPYC).", "ωB97X-D3(BJ) relaxations of a cation, with its vibrations, and its single points in four functionals and with spin–orbit coupling, in PySCF, 2 runs (14 to 15 atoms): 431 to 1,464 s each on 8 vCPUs (AMD EPYC).", "ωB97X-D3(BJ) relaxations of an anion, with its vibrations, and its single points in four functionals and with spin–orbit coupling, in PySCF, 2 runs (14 to 15 atoms): 517 to 3,616 s each on 8 vCPUs (AMD EPYC, Intel Xeon).", "ωB97X-D3(BJ) relaxations of an anion, in PySCF (2 atoms): 14 s on 4 vCPUs (AMD EPYC)."]}